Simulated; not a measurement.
{"formula": "Ti5Co4Ag", "space_group": "P4/mmm", "property": "electric field gradients and quadrupole couplings", "method": {"name": "r²SCAN", "program": "dft", "known_error": "In our tests on 74 crystals, none a known magnet or with a U, 83 quadrupole couplings lay typically 10% from the measured ones, but small ones can be far off, and in four salts with nearly degenerate d orbitals Fe's Mössbauer splittings were mostly 1.6 to 3 times too large."}, "notes": ["The gradients are for atoms at rest. Vzz is the tensor's principal value of largest size. A coupling is the size of eQVzz/h, for the isotope's tabulated quadrupole moment Q (Stone, IAEA, INDC(NDS)-0833, 2021). A site's number counts its element's sites in the structure's order.", "The gradients are those of the magnetic state, whose order, uneven filling of the orbitals or slight distortion can give a site a gradient or an asymmetry that the structure's symmetry forbids. Where it makes a site's atoms differ, the largest is given. An NQR line leaves out the hyperfine field of that order, which would split it.", "The remaining notes are on the crystal's structure and ground state.", "r²SCAN puts the magnetic metals Cr, Fe and Co too low in energy beside many of their compounds, so one that has been made can seem unstable, most of all where that element is among its competing phases.", "r²SCAN can give a metal moments that are too large, or that the real one lacks, and can choose the wrong order."], "caution": "Some of these results are doubtful; see the notes after them.", "structure": {"cell": {"a": 2.964, "c": 16.07}, "sites": [["Ti", "1a", 0, 0, 0], ["Ti", "2g", 0, 0, 0.1874], ["Ti", "2g", 0, 0, 0.3748], ["Co", "2h", 0.5, 0.5, 0.0933], ["Co", "2h", 0.5, 0.5, 0.2784], ["Ag", "1d", 0.5, 0.5, 0.5]], "relaxed_in": "r²SCAN", "starting_structure": "a calculated one from the Alexandria database"}, "values": {"sites": {"Ti1": {"Vzz_1e21_V_per_m2": 0.06, "asymmetry": 0.0, "isotope": "49Ti", "quadrupole_coupling_size_MHz": 0.358, "highest_NQR_line_MHz": 0.077}, "Ti2": {"Vzz_1e21_V_per_m2": 0.12, "asymmetry": 0.0, "isotope": "49Ti", "quadrupole_coupling_size_MHz": 0.689, "highest_NQR_line_MHz": 0.148}, "Ti3": {"Vzz_1e21_V_per_m2": 2.14, "asymmetry": 0.0, "isotope": "49Ti", "quadrupole_coupling_size_MHz": 12.8, "highest_NQR_line_MHz": 2.73}, "Co1": {"Vzz_1e21_V_per_m2": 0.08, "asymmetry": 0.0, "Vzz_axis": "along c", "isotope": "59Co", "quadrupole_coupling_size_MHz": 0.801, "highest_NQR_line_MHz": 0.172}, "Co2": {"Vzz_1e21_V_per_m2": 0.6, "asymmetry": 0.0, "Vzz_axis": "along c", "isotope": "59Co", "quadrupole_coupling_size_MHz": 6.05, "highest_NQR_line_MHz": 1.3}, "Ag": {"Vzz_1e21_V_per_m2": -3.48, "asymmetry": 0.0}}}, "ground_state": {"method": "r²SCAN", "program": "dft", "energy_above_hull_meV_per_atom": 45, "magnetic_order": "ferromagnetic"}, "notes_on_the_results": {"notes": ["At Co1, a coarser mesh of k-points changes the gradient by 21%.", "By Löwdin's projections, Co1's d orbitals hold 7.79 electrons, and dxy + dx²−y² − (dxz + dyz)/2 − dz² is 0.00, with z along the axis of Vzz; Co2's d orbitals hold 7.79 electrons, and dxy + dx²−y² − (dxz + dyz)/2 − dz² is −0.01, with z along the axis of Vzz. These counts move charge from anions to cations, so they compare only between sites with like neighbours, and to about 0.03 electron. A positive imbalance makes Vzz more positive, but uneven p orbitals, which aren't counted, often outweigh it.", "At Ti1, Ti2, Ti3 and Ag, a coarser mesh of k-points may change the gradient by up to a quarter, or by 0.04 × 10²¹ V/m² where it is small."]}, "run_times": {"this_property": ["r²SCAN single point with electric field gradients, 2 runs (10 atoms, spin-polarised): 46 s (1,350 k-points) and 92 s (2,904 k-points) on 16 vCPUs (AMD EPYC).", "r²SCAN single point (10 atoms, 676 k-points, spin-polarised): 31 s on 16 vCPUs (AMD EPYC).", "Together these used 45 vCPU-minutes."]}}